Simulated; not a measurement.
{"formula": "C16H16N2O5S", "space_group": "P2_1", "property": "electric field gradients and quadrupole couplings", "method": {"name": "r²SCAN+rVV10", "program": "dft", "known_error": "In our tests on 74 crystals, 83 quadrupole couplings of various elements lay typically 10% from the measured ones, and within 25% four times in five, though small ones can be far off."}, "notes": ["The gradients are for atoms at rest. Vzz is the tensor's principal value of largest size. A coupling is the size of eQVzz/h, for the isotope's tabulated quadrupole moment Q (Stone, IAEA, INDC(NDS)-0833, 2021). A site's number counts its element's sites in the structure's order.", "Our tests had no ²H, and no ¹⁴N in a molecule. Where water or a CH₃, NH₃ or NH₄ group turns, a measured coupling is an average, and can be far smaller.", "The remaining notes are on the crystal's structure and ground state.", "In a crystal of molecules, the gap in r²SCAN+rVV10 was typically 35 to 45% narrower than by G₀W₀ in our tests."], "caution": "Some of these results are doubtful; see the notes after them.", "structure": {"cell": {"a": 4.832, "b": 15.389, "c": 10.257, "beta": 98.86}, "sites": [["C", "2a", 0.0138, 0, 0.2648], ["C", "2a", 0.0096, 0.0701, 0.8137], ["C", "2a", 0.0691, 0.9252, 0.7343], ["C", "2a", 0.0695, 0.5503, 0.6346], ["C", "2a", 0.1007, 0.5184, 0.8659], ["C", "2a", 0.1606, 0.9933, 0.8199], ["C", "2a", 0.1769, 0.4338, 0.3556], ["C", "2a", 0.223, 0.9284, 0.2965], ["C", "2a", 0.2371, 0.5786, 0.2764], ["C", "2a", 0.2409, 0.846, 0.7221], ["C", "2a", 0.2649, 0.6163, 0.6617], ["C", "2a", 0.2345, 0.2453, 0.614], ["C", "2a", 0.2902, 0.5859, 0.8958], ["C", "2a", 0.3312, 0.5098, 0.3602], ["C", "2a", 0.3728, 0.6337, 0.7929], ["C", "2a", 0.3937, 0.6615, 0.2783], ["H", "2a", -0.018, 0.5368, 0.533], ["H", "2a", 0.0384, 0.4796, 0.9449], ["H", "2a", 0.08, 0.1239, 0.8785], ["H", "2a", 0.0828, 0.2405, 0.5246], ["H", "2a", 0.1875, 0.8758, 0.2247], ["H", "2a", 0.1418, 0.7759, 0.9707], ["H", "2a", 0.1323, 0.2502, 0.7014], ["H", "2a", 0.2177, 0.9017, 0.3948], ["H", "2a", 0.2465, 0.3801, 0.4204], ["H", "2a", 0.334, 0.6541, 0.5837], ["H", "2a", 0.3513, 0.9863, 0.8898], ["H", "2a", 0.3735, 0.6021, 0.9971], ["H", "2a", 0.4352, 0.9531, 0.2944], ["H", "2a", 0.3704, 0.3014, 0.6093], ["H", "2a", 0.4428, 0.8201, 0.0315], ["H", "2a", 0.477, 0.0163, 0.5706], ["O", "2a", 0.2639, 0.8165, 0.6141], ["O", "2a", 0.2354, 0.2366, 0.272], ["O", "2a", 0.2641, 0.2142, 0.035], ["O", "2a", 0.3393, 0.7188, 0.1966], ["O", "2a", 0.3983, 0.1668, 0.6199], ["N", "2a", 0.2796, 0.824, 0.9566], ["N", "2a", 0.3831, 0.8103, 0.8378], ["S", "2a", 0.4006, 0.2217, 0.1697]], "relaxed_in": "r²SCAN+rVV10", "starting_structure": "a measured one from the Crystallography Open Database"}, "values": {"sites": {"C1": {"Vzz_1e21_V_per_m2": 3.64, "asymmetry": 0.17}, "C2": {"Vzz_1e21_V_per_m2": 3.42, "asymmetry": 0.17}, "C3": {"Vzz_1e21_V_per_m2": 2.52, "asymmetry": 0.63}, "C4": {"Vzz_1e21_V_per_m2": 2.76, "asymmetry": 0.06}, "C5": {"Vzz_1e21_V_per_m2": 2.74, "asymmetry": 0.06}, "C6": {"Vzz_1e21_V_per_m2": 3.05, "asymmetry": 0.15}, "C7": {"Vzz_1e21_V_per_m2": 3.23, "asymmetry": 0.14}, "C8": {"Vzz_1e21_V_per_m2": 0.83, "asymmetry": 0.44}, "C9": {"Vzz_1e21_V_per_m2": 2.26, "asymmetry": 0.69}, "C10": {"Vzz_1e21_V_per_m2": 3.35, "asymmetry": 0.79}, "C11": {"Vzz_1e21_V_per_m2": 3.36, "asymmetry": 0.27}, "C12": {"Vzz_1e21_V_per_m2": 5.12, "asymmetry": 0.12}, "C13": {"Vzz_1e21_V_per_m2": 3.17, "asymmetry": 0.23}, "C14": {"Vzz_1e21_V_per_m2": 3.2, "asymmetry": 0.11}, "C15": {"Vzz_1e21_V_per_m2": -2.14, "asymmetry": 0.48}, "C16": {"Vzz_1e21_V_per_m2": -3.31, "asymmetry": 0.96}, "H1": {"Vzz_1e21_V_per_m2": 2.88, "asymmetry": 0.07, "isotope": "2H", "quadrupole_coupling_size_MHz": 0.199, "highest_NQR_line_MHz": 0.153}, "H2": {"Vzz_1e21_V_per_m2": 2.81, "asymmetry": 0.06, "isotope": "2H", "quadrupole_coupling_size_MHz": 0.194, "highest_NQR_line_MHz": 0.149}, "H3": {"Vzz_1e21_V_per_m2": 2.74, "asymmetry": 0.04, "isotope": "2H", "quadrupole_coupling_size_MHz": 0.19, "highest_NQR_line_MHz": 0.144}, "H4": {"Vzz_1e21_V_per_m2": 2.74, "asymmetry": 0.08, "isotope": "2H", "quadrupole_coupling_size_MHz": 0.189, "highest_NQR_line_MHz": 0.146}, "H5": {"Vzz_1e21_V_per_m2": 2.78, "asymmetry": 0.03, "isotope": "2H", "quadrupole_coupling_size_MHz": 0.192, "highest_NQR_line_MHz": 0.146}, "H6": {"Vzz_1e21_V_per_m2": 3.3, "asymmetry": 0.18, "isotope": "2H", "quadrupole_coupling_size_MHz": 0.228, "highest_NQR_line_MHz": 0.181}, "H7": {"Vzz_1e21_V_per_m2": 2.71, "asymmetry": 0.1, "isotope": "2H", "quadrupole_coupling_size_MHz": 0.187, "highest_NQR_line_MHz": 0.145}, "H8": {"Vzz_1e21_V_per_m2": 2.69, "asymmetry": 0.04, "isotope": "2H", "quadrupole_coupling_size_MHz": 0.186, "highest_NQR_line_MHz": 0.142}, "H9": {"Vzz_1e21_V_per_m2": 2.88, "asymmetry": 0.06, "isotope": "2H", "quadrupole_coupling_size_MHz": 0.199, "highest_NQR_line_MHz": 0.152}, "H10": {"Vzz_1e21_V_per_m2": 2.82, "asymmetry": 0.06, "isotope": "2H", "quadrupole_coupling_size_MHz": 0.195, "highest_NQR_line_MHz": 0.15}, "H11": {"Vzz_1e21_V_per_m2": 2.89, "asymmetry": 0.07, "isotope": "2H", "quadrupole_coupling_size_MHz": 0.2, "highest_NQR_line_MHz": 0.153}, "H12": {"Vzz_1e21_V_per_m2": 2.85, "asymmetry": 0.06, "isotope": "2H", "quadrupole_coupling_size_MHz": 0.197, "highest_NQR_line_MHz": 0.15}, "H13": {"Vzz_1e21_V_per_m2": 2.74, "asymmetry": 0.03, "isotope": "2H", "quadrupole_coupling_size_MHz": 0.189, "highest_NQR_line_MHz": 0.144}, "H14": {"Vzz_1e21_V_per_m2": 2.76, "asymmetry": 0.1, "isotope": "2H", "quadrupole_coupling_size_MHz": 0.191, "highest_NQR_line_MHz": 0.148}, "H15": {"Vzz_1e21_V_per_m2": 3.54, "asymmetry": 0.18, "isotope": "2H", "quadrupole_coupling_size_MHz": 0.244, "highest_NQR_line_MHz": 0.194}, "H16": {"Vzz_1e21_V_per_m2": 2.9, "asymmetry": 0.05, "isotope": "2H", "quadrupole_coupling_size_MHz": 0.201, "highest_NQR_line_MHz": 0.153}, "O1": {"Vzz_1e21_V_per_m2": -15.6, "asymmetry": 0.11, "isotope": "17O", "quadrupole_coupling_size_MHz": 9.63, "highest_NQR_line_MHz": 2.88}, "O2": {"Vzz_1e21_V_per_m2": 11.7, "asymmetry": 0.1, "isotope": "17O", "quadrupole_coupling_size_MHz": 7.23, "highest_NQR_line_MHz": 2.16}, "O3": {"Vzz_1e21_V_per_m2": 11.7, "asymmetry": 0.11, "isotope": "17O", "quadrupole_coupling_size_MHz": 7.22, "highest_NQR_line_MHz": 2.16}, "O4": {"Vzz_1e21_V_per_m2": -14.9, "asymmetry": 0.03, "isotope": "17O", "quadrupole_coupling_size_MHz": 9.2, "highest_NQR_line_MHz": 2.76}, "O5": {"Vzz_1e21_V_per_m2": 15.4, "asymmetry": 0.35, "isotope": "17O", "quadrupole_coupling_size_MHz": 9.52, "highest_NQR_line_MHz": 2.79}, "N1": {"Vzz_1e21_V_per_m2": -11.9, "asymmetry": 0.86, "Vzz_axis": "at 63° to the line to its nearest atom, an H", "isotope": "14N", "quadrupole_coupling_size_MHz": 5.88, "highest_NQR_line_MHz": 5.68}, "N2": {"Vzz_1e21_V_per_m2": -11.3, "asymmetry": 0.35, "Vzz_axis": "at 78° to its shortest bond (to C)", "isotope": "14N", "quadrupole_coupling_size_MHz": 5.58, "highest_NQR_line_MHz": 4.66}, "S": {"Vzz_1e21_V_per_m2": 5.24, "asymmetry": 0.26, "isotope": "33S", "quadrupole_coupling_size_MHz": 8.79, "highest_NQR_line_MHz": 4.45}}}, "ground_state": {"method": "r²SCAN+rVV10", "program": "dft", "energy_above_hull_meV_per_atom": 250, "magnetic_order": "none"}, "notes_on_the_results": {"notes": ["By Löwdin's projections, N1's p orbital along the axis of Vzz holds 1.76 electrons, and the two across it 1.17 each on average; N2's p orbital along the axis of Vzz holds 1.66 electrons, and the two across it 1.15 each on average. These counts move charge from anions to cations, so they compare only between sites with like neighbours, and to about 0.03 electron. In our tests such counts followed large changes of a gradient, but not always those of about 10%.", "Where the asymmetry is near 1, Vzz's sign and axis say little.", "The remaining notes are on the crystal's structure and ground state.", "Its volume ends 5% smaller than in the measured structure from which it began. The calculation leaves out thermal and zero-point expansion."]}, "run_times": {"this_property": ["r²SCAN+rVV10 single point with electric field gradients (80 atoms, 56 k-points): 63 s on 16 vCPUs (Intel Xeon).", "r²SCAN+rVV10 single point (80 atoms, 56 k-points): 97 s on 16 vCPUs (Intel Xeon).", "Together these used 43 vCPU-minutes."]}}